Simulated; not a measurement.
{"formula": "C26H32Cd2N6O12", "space_group": "P-1", "property": "orbital make-up of the electronic states", "method": {"name": "r²SCAN+rVV10, with Löwdin's projections of the states", "program": "our DFT code", "known_error": "In our tests on 61 crystals, our DFT code and VASP agreed within 0.05 eV on a centre and 1 point on a share nine times in ten, but another choice of orbitals often changes a share by 10 to 60% of itself, and typically moves a centre by 0.1 eV, or by 0.3 for an early metal's d and 0.7 for a metal's p."}, "notes": ["Our DFT code projects the states on free atoms' orbitals, made orthogonal by Löwdin's method, and our own script averages over energy, so counts and shares are approximate.", "A shell's centre is the mean energy of the middle 80% of its filled states, over all its element's atoms, and its marks are the means around their 10% and 90% points. Its count includes its share of the bonds, so a formally empty shell has one too.", "In our tests against measurement (in arXiv:1505.05245 and arXiv:2007.11150), r²SCAN put the d states of Zn and Cd 1.6 to 3.2 eV too high.", "Energies are from the valence-band top, and states are counted down to −12 eV, or −17 for Cd 4d. A shell may have gaps between its marks, so its centre is a mean and needn't be a level. Weight in a distant band can pull a mark far out, and the centre too.", "The shares of the highest filled and the lowest empty state are means over any states that are degenerate with them. Those within 0.3 eV can differ, since a flatter band nearby can outweigh that state.", "The rest of the states lies in shells that aren't named, such as most elements' outer s, or in no orbital, as between the atoms. Most metals' empty p shells aren't projected on, so their neighbours' counts and shares take in part of that weight.", "The remaining notes are on the crystal's structure and ground state.", "The gap in r²SCAN+rVV10 is typically 20 to 30% too narrow, by our tests."], "caution": "Some of these results are doubtful; see the notes after them.", "values": {"filled_shells": {"N 2p": {"electrons_per_atom": 3.4, "centre_eV": -4.27, "lower_mark_eV": -10.1, "upper_mark_eV": -0.9}, "H 1s": {"electrons_per_atom": 0.6, "centre_eV": -5.39, "lower_mark_eV": -10.0, "upper_mark_eV": -2.5}, "Cd 4d": {"electrons_per_atom": 10.0, "centre_eV": -5.94, "lower_mark_eV": -6.7, "upper_mark_eV": -4.1}, "C 2p": {"electrons_per_atom": 2.7, "centre_eV": -4.47, "lower_mark_eV": -9.2, "upper_mark_eV": -0.7}, "O 2p": {"electrons_per_atom": 4.9, "centre_eV": -3.06, "lower_mark_eV": -7.1, "upper_mark_eV": -0.5}}, "shares_within_0.3_eV_of_the_valence_band_top_percent": {"C 2p": 51, "O 2p": 41, "H 1s": 3, "N 2p": 2, "Cd 4d": 2, "the rest": 1}, "shares_within_0.3_eV_of_the_conduction_band_bottom_percent": {"C 2p": 78, "O 2p": 15, "H 1s": 1, "N 2p": 1, "the rest": 5}, "shares_of_the_highest_filled_state_percent": {"C 2p": 80, "O 2p": 11, "H 1s": 5, "N 2p": 2, "the rest": 1}, "shares_of_the_lowest_empty_state_percent": {"C 2p": 77, "O 2p": 15, "H 1s": 2, "the rest": 6}}, "structure": {"cell": {"a": 7.489, "b": 9.696, "c": 10.47, "alpha": 88.15, "beta": 78.93, "gamma": 72.41}, "sites": [["N", "2i", -0.004, 0.2465, 0.34], ["N", "2i", 0.0478, 0.7251, 0.8593], ["N", "2i", 0.0893, 0.1461, 0.1392], ["H", "2i", 0.015, 0.5423, 0.1373], ["H", "2i", 0.0817, 0.7541, 0.0458], ["H", "2i", 0.17, 0.3685, 0.9449], ["H", "2i", 0.2109, 0.5629, 0.715], ["H", "2i", 0.209, 0.0393, 0.295], ["H", "2i", 0.2401, 0.8908, 0.4545], ["H", "2i", 0.2522, 0.6021, 0.9578], ["H", "2i", 0.2373, 0.0191, 0.9179], ["H", "2i", 0.2755, 0.8718, 0.1159], ["H", "2i", 0.3662, 0.7572, 0.3602], ["H", "2i", 0.3559, 0.3729, 0.6026], ["H", "2i", 0.3295, 0.2836, 0.7227], ["H", "2i", 0.3551, 0.4029, 0.1074], ["H", "2i", 0.4478, 0.6993, 0.1054], ["H", "2i", 0.5183, 0.8577, 0.0989], ["H", "2i", 0.5066, 0.8115, 0.5453], ["Cd", "2i", 0.003, 0.2822, 0.5537], ["C", "2i", 0.0188, 0.4317, 0.9594], ["C", "2i", 0.1026, 0.6659, 0.7396], ["C", "2i", 0.101, 0.6636, 0.9803], ["C", "2i", 0.111, 0.1327, 0.2612], ["C", "2i", 0.2428, 0.0541, 0.6611], ["C", "2i", 0.2645, 0.4339, 0.3646], ["C", "2i", 0.3373, 0.9273, 0.8604], ["C", "2i", 0.3582, 0.9275, 0.725], ["C", "2i", 0.4097, 0.3088, 0.2883], ["C", "2i", 0.4185, 0.8089, 0.0685], ["C", "2i", 0.4401, 0.8092, 0.9232], ["C", "2i", 0.4359, 0.3086, 0.1528], ["C", "2i", 0.4863, 0.8096, 0.6504], ["O", "2i", 0.1652, 0.1733, 0.7243], ["O", "2i", 0.1904, 0.5436, 0.3039], ["O", "2i", 0.224, 0.0408, 0.5448], ["O", "2i", 0.2167, 0.4251, 0.4877], ["O", "2i", 0.2353, 0.8228, 0.3885], ["O", "2i", 0.4048, 0.346, 0.6835]], "relaxed_in": "r²SCAN+rVV10", "starting_structure": "a measured one from the Crystallography Open Database"}, "ground_state": {"method": "r²SCAN+rVV10", "program": "our DFT code", "energy_above_hull_meV_per_atom": 146, "magnetic_order": "none"}, "notes_on_the_results": {"notes": ["What a shell has below the lowest energy that is counted, as in the 2s bands of N, O and F, is left out, so its count can be short. That limit may run through a band here, so the marks and centres of N 2p may depend on it.", "The remaining notes are on the crystal's structure and ground state.", "Its volume ends 7% smaller than in the measured structure from which it began. The calculation leaves out thermal and zero-point expansion."]}, "run_times": {"this_property": ["Our DFT code, r²SCAN+rVV10 single point with density of states (78 atoms, 36 k-points, 288-point k-mesh for the density of states): 3.6 min on 16 vCPUs (AMD EPYC)."]}}